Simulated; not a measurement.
{"formula": "CuCr2O6", "space_group": "P-1", "property": "altermagnetism and spin splitting", "method": {"name": "r²SCAN+U (U = 3 eV on Cu and 1 eV on Cr)", "program": "dft", "known_error": "Its classing of a given order agreed with a second analysis for all 137 antiferromagnets in our tests, so it is as sure as the calculated order and structure."}, "notes": ["These values belong to the calculated collinear order, which may well not be the real one, and another order would have others.", "The remaining notes are on the crystal's structure and ground state.", "In our tests on ten oxides and oxychlorides of divalent Cu, the gap in r²SCAN with a U missed measured ones by 0.4 eV on average, and was from 1.0 too narrow to 0.4 too wide.", "r²SCAN+U can choose the wrong magnetic order, or give one to a crystal that really has none."], "caution": "The crystal's structure or ground state is in some doubt; see the notes after the results.", "values": {"is_altermagnet": false, "largest_spin_moment_within_a_sphere_μB": 0.81}, "structure": {"cell": {"a": 3.656, "b": 5.006, "c": 6.4, "alpha": 77.82, "beta": 86.59, "gamma": 74.23}, "sites": [["Cu", "1a", 0, 0, 0], ["Cr", "2i", 0.214, 0.529, 0.6777], ["O", "2i", 0.1003, 0.8343, 0.7425], ["O", "2i", 0.2557, 0.516, 0.3854], ["O", "2i", 0.3098, 0.252, 0.8844]], "relaxed_in": "r²SCAN+U (U = 3 eV on Cu and 1 eV on Cr)", "starting_structure": "a guess, made by putting other elements into another crystal's structure, and relaxing or resizing it with learned potentials"}, "ground_state": {"method": "r²SCAN+U", "program": "dft", "energy_above_hull_meV_per_atom": 88, "magnetic_order": "antiferromagnetic", "kind_of_order_is_decided_in_this_method": false}, "notes_on_the_results": {"notes": ["In the calculated order, spins are parallel out to 3.00 Å, and opposed in all of the Cr–Cu pairs at 3.24 Å and in none at 3.36 Å. The real crystal's pattern can be another.", "It isn't an altermagnet, since a translation takes one spin's atoms to the other's, which makes the two spins' bands the same at every k-point. None of the orders that were searched is one.", "The remaining notes are on the crystal's structure and ground state.", "The magnetic order is undecided, since the lowest states are too close to rank with confidence."]}}